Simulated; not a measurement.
{"formula": "Li6AuCd5", "space_group": "Immm", "property": "relaxed structure and formation energy", "method": {"name": "r²SCAN", "program": "dft", "known_error": "On alloys and other crystals with few anions or none in our tests, it missed measured formation enthalpies by 0.05 eV per atom and volumes by 1.5% on average. Its competing phases and elements may have used any of our builds. Put on one zero, their energies agreed within 0.13 meV per atom in nine of ten, but about one magnetic run in fifty ended in another state."}, "notes": ["A learned potential took the relaxation's first steps, and DFT finished it. No distortion of lower symmetry was looked for, except any that an order of spins or orbitals brings, so the crystal may be unstable against one.", "The values with spin–orbit coupling rest on a further run, with no atom moved. All the others leave it out.", "The hull is built from a list of measured and predicted phases of these elements, in the same method. Most of those were relaxed by a learned potential and then loosely by DFT, which in a few left the potential's cell as it was.", "In our tests the cohesive energies of 22 transition metals missed by 0.4 eV per atom on average, and a compound carries its elements' errors in proportion.", "The states at the Fermi level are averaged over about 0.1 eV.", "A label such as Li1 counts that element's sites, in the structure's order.", "The formation energy is relative to bcc Li, fcc Au and hcp Cd.", "Our list of phases has no other structure of this formula, so none was compared."], "structure": {"cell": {"a": 4.576, "b": 6.561, "c": 13.743}, "sites": [["Li", "4g", 0, 0.2296, 0], ["Li", "8l", 0, 0.2604, 0.34], ["Au", "2b", 0, 0.5, 0.5], ["Cd", "2c", 0.5, 0.5, 0], ["Cd", "4i", 0, 0, 0.1723], ["Cd", "4j", 0.5, 0, 0.3352]], "relaxed_in": "r²SCAN", "before_relaxation": {"source": "a calculated one from the Alexandria database", "space_group": "C2/m", "cell": {"a": 7.962, "b": 14.038, "c": 4.652, "beta": 125.22}, "sites": [["Li", "4i", 0.2309, 0, 0.731], ["Li", "8j", 0.2403, 0.1594, 0.24], ["Au", "2a", 0, 0, 0], ["Cd", "2d", 0, 0.5, 0.5], ["Cd", "4g", 0, 0.3343, 0], ["Cd", "4h", 0, 0.1724, 0.5]]}}, "values": {"formation_energy_eV_per_atom": -0.294, "energy_above_hull_meV_per_atom": 24, "cohesive_energy_eV_per_atom": 1.81, "band_gap_eV": 0.0, "states_at_fermi_level_per_eV_per_atom": 0.29, "unenhanced_sommerfeld_coefficient_mJ_per_K2_per_mol_of_atoms": 0.69, "density_g_per_cm3": 6.45, "volume_Å3_per_atom": 17.19, "magnetic_order": "none", "formation_energy_with_spin_orbit_eV_per_atom": -0.295, "band_gap_with_spin_orbit_eV": 0.0, "states_at_fermi_level_with_spin_orbit_per_eV_per_atom": 0.29, "dimensions_of_bonding": 3, "is_polar": false, "nearest_neighbours_Å": {"Li–Au": 2.7, "Li–Cd": 2.78}, "neighbours": {"Li1": "2 Au at 2.74 Å, 6 Cd (2 at 2.81, 2 at 2.88 and 2 at 2.90 Å) and 5 Li (1 at 3.01 and 4 at 3.17 Å)", "Li2": "1 Au at 2.70 Å, 7 Cd at 2.78 to 2.88 Å and 3 Li (1 at 3.14 and 2 at 3.17 Å)", "Au": "8 Li (4 at 2.70 and 4 at 2.74 Å) [cube]", "Cd1": "8 Li (4 at 2.78 and 4 at 2.90 Å) and 4 Cd at 3.22 Å", "Cd2": "8 Li (4 at 2.78, 2 at 2.81 and 2 at 2.87 Å), 4 Cd (2 at 3.20 and 2 at 3.28 Å) and 2 Au at 3.29 Å", "Cd3": "8 Li (4 at 2.86 and 4 at 2.88 Å) and 6 Cd (2 at 3.20, 2 at 3.22 and 2 at 3.28 Å)"}, "shortest_distances_of_other_pairs_Å": {"Au–Cd": 3.28}, "lowest_mixture_of_other_formulas": [{"formula": "LiCd", "space_group": "Fd-3m", "share_of_atoms": 0.667, "formation_energy_eV_per_atom": -0.262, "structure_is_from": "the Materials Project"}, {"formula": "Li2AuCd", "space_group": "I-4m2", "share_of_atoms": 0.333, "formation_energy_eV_per_atom": -0.43, "structure_is_from": "Alexandria"}], "energy_above_that_mixture_meV_per_atom": 24}, "notes_on_the_results": {"notes": ["The crystal's relaxation began in space group C2/m with 12 atoms in the primitive cell, and ended within 0.03 Å of the higher symmetry of space group Immm.", "The relaxed crystal is itself among the listed phases, one from Alexandria.", "No lower state came from starting with parallel spins."]}, "run_times": {"relaxation_and_ground_state": ["The learned potential PET-MAD, first guess at the structure, which DFT may not use (12 atoms): 12 s on 4 vCPUs (AMD EPYC).", "r²SCAN single point, 2 runs (12 atoms): 10 s (54 k-points, spin-polarised) and 12 s (160 k-points, light settings) on 4 vCPUs.", "r²SCAN single point, 2 runs (12 atoms, 160 k-points, spin-polarised, light settings): 7 to 10 s each on 16 vCPUs (Intel Xeon).", "r²SCAN relaxation, 2 runs (12 atoms): 17 s (192 k-points, 6 steps) and 23 s (440 k-points, 5 steps) on 16 vCPUs (Intel Xeon).", "r²SCAN single point with band energies (12 atoms, 250 k-points, bands at 346 k-points): 39 s on 16 vCPUs (Intel Xeon).", "r²SCAN single point with density of states (12 atoms, 105 k-points, 840-point k-mesh for the density of states): 20 s on 16 vCPUs (Intel Xeon).", "r²SCAN+SOC single point with density of states (12 atoms, 105 k-points, 840-point k-mesh for the density of states): 44 s on 16 vCPUs (Intel Xeon).", "Together these used 45 vCPU-minutes."]}}